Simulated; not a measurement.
{"formula": "Ca2MoF8", "space_group": "C2/m", "property": "electric field gradients and quadrupole couplings", "method": {"name": "r²SCAN+U (U = 2.7 eV on Mo)", "program": "dft", "known_error": "In our tests on 74 crystals, none a known magnet or with a U, 83 quadrupole couplings lay typically 10% from the measured ones, but small ones can be far off, and in four salts with nearly degenerate d orbitals Fe's Mössbauer splittings were mostly 1.6 to 3 times too large."}, "notes": ["The gradients are for atoms at rest. Vzz is the tensor's principal value of largest size. A coupling is the size of eQVzz/h, for the isotope's tabulated quadrupole moment Q (Stone, IAEA, INDC(NDS)-0833, 2021). A site's number counts its element's sites in the structure's order.", "The gradients are those of the magnetic state, whose order, uneven filling of the orbitals or slight distortion can give a site a gradient or an asymmetry that the structure's symmetry forbids. Where it makes a site's atoms differ, the largest is given. An NQR line leaves out the hyperfine field of that order, which would split it.", "The remaining notes are on the crystal's structure and ground state.", "The gap in r²SCAN+U may be too narrow, but a U on Mo or W can also open a gap in a crystal that is really a metal.", "r²SCAN+U can choose the wrong magnetic order, or give one to a crystal that really has none."], "caution": "Some of these results are doubtful; see the notes after them.", "structure": {"cell": {"a": 11.343, "b": 3.664, "c": 8.031, "beta": 105.85}, "sites": [["Ca", "4i", 0.2368, 0, 0.6888], ["Mo", "2a", 0, 0, 0], ["F", "4i", 0.0812, 0, 0.8103], ["F", "4i", 0.184, 0, 0.1275], ["F", "4i", 0.329, 0, 0.4687], ["F", "4i", 0.4497, 0, 0.8579]], "relaxed_in": "r²SCAN+U (U = 2.7 eV on Mo)", "starting_structure": "a calculated one from the Alexandria database"}, "values": {"sites": {"Ca": {"Vzz_1e21_V_per_m2": 2.17, "asymmetry": 0.26, "Vzz_axis": "towards a neighbouring F", "isotope": "43Ca", "quadrupole_coupling_size_MHz": 2.14, "highest_NQR_line_MHz": 0.455}, "Mo": {"Vzz_1e21_V_per_m2": -12.5, "asymmetry": 0.82, "isotope": "95Mo", "quadrupole_coupling_size_MHz": 6.66, "highest_NQR_line_MHz": 1.81}, "F1": {"Vzz_1e21_V_per_m2": 11.2, "asymmetry": 0.04}, "F2": {"Vzz_1e21_V_per_m2": 9.53, "asymmetry": 0.12}, "F3": {"Vzz_1e21_V_per_m2": -1.45, "asymmetry": 0.01}, "F4": {"Vzz_1e21_V_per_m2": 10.1, "asymmetry": 0.89}}}, "ground_state": {"method": "r²SCAN+U", "program": "dft", "energy_above_hull_meV_per_atom": 71, "magnetic_order": "ferromagnetic", "kind_of_order_is_decided_in_this_method": false}, "notes_on_the_results": {"notes": ["Where the asymmetry is near 1, Vzz's sign and axis say little.", "The remaining notes are on the crystal's structure and ground state.", "The magnetic order is undecided, since the lowest states are too close to rank with confidence.", "The gap depends on the order: in r²SCAN+U and on the same k-points, another state, with opposed spins and no net moment, has a gap that is 0.07 eV wider.", "The electrons with a U may settle in several states, and this is the lowest that a search found in this cell.", "A U works against bonds between atoms of Mo or W, and favours moments in their place. In this crystal, atoms of Mo or W have moments, and their polyhedra share edges or faces. Not all such neighbours really bond. But if these do, their moments, their couplings and the gap may be false, and a form with shorter bonds may be more stable."]}, "run_times": {"this_property": ["r²SCAN+U single point with electric field gradients (11 atoms, 240 k-points, spin-polarised): 24 s on 16 vCPUs (AMD EPYC)."]}}